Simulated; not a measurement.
{"formula": "MoSe2", "space_group": "P6_3/mmc", "property": "the gap in a hybrid that is tuned to an exact condition in this crystal", "method": {"name": "an optimally tuned hybrid, starting from the crystal as relaxed in r²SCAN+rVV10", "program": "Our DFT code; Quantum ESPRESSO 7.5 and the patched development version 8.0dev_s227 for the tuning; Wannier90 4.0.3", "run_in": "an optimally tuned hybrid with spin–orbit coupling", "in_general": "It is a PBE-based variant of Wing et al.'s hybrid (arXiv:2012.03278). Exact exchange has a share 1/ε∞ at long range. At short range it is tuned until removing an electron from a valence Wannier function costs its level's depth. Elements beyond Ni bring spin–orbit coupling. On 16 simple solids' measured cells, ours missed measured gaps by 0.13 eV on average, 0.4 at worst, allowing for omitted zero-point motion. Quantum ESPRESSO gives the energies, Wannier90 the function, pydefect the images' term and our DFT code the bands. Our own scripts find the share and the function's level and spread, and take spin–orbit coupling and off-mesh edges from a simpler hybrid.", "caveats": ["With r²SCAN's permittivity in place of a hybrid's, this version's gaps lay 0.1 eV under the published method's on average in 16 solids, and 0.3 eV under at most."]}, "notes": ["The crystal as relaxed in r²SCAN+rVV10 was calculated, with no atom moved, in a hybrid based on PBE whose share of exact exchange changes smoothly with the distance between electrons, from one value to another, and is half-way at 1.3 Å. That distance, set by a range parameter of 0.2 per bohr, is held fixed. Quantum ESPRESSO and Wannier90 tuned the share, and our DFT code gave the bands."], "caution": "Some of these results are doubtful; see the notes after them.", "values": {"band_gap_by_the_optimally_tuned_hybrid_in_eV": 1.19, "excess_of_the_least_direct_gap_over_the_band_gap_by_the_optimally_tuned_hybrid_in_eV": 0.44, "tuned_share_of_exact_exchange_at_short_range_in_%": 4, "spread_of_the_Wannier_function_that_it's_tuned_on_in_Å²": 4.41}, "structure": {"cell": {"a": 3.305, "c": 13.092}, "sites": [["Mo", "2c", "1/3", "2/3", 0.25], ["Se", "4f", "1/3", "2/3", 0.6234]], "relaxed_in": "r²SCAN+rVV10", "starting_structure": "a calculated one from the Materials Project"}, "notes_on_the_results": {"notes": ["At long range the share is 7.8%, the inverse of the electronic permittivity, which by perturbation theory in r²SCAN is 12.9, the mean of the principal values 6.8, 16.0 and 16.0. One share is a rough description of screening that differs so much by direction.", "The share at short range was tuned on a Wannier function of the topmost isolated valence bands (7 per formula unit). Of the functions nearest to Mo, which make up 66% of the levels near the valence top, it had the highest mean level in a first trial. Its centre is 1.57 Å from Mo and 2.10 Å from another Mo, and its spread is 4.41 Å². The functions nearest to Se make up 34%, and tuning on one of them could move the gap by a few tenths of an eV or more.", "In exact theory, taking an electron out of the highest filled level costs just that level's depth. A solid's bands are too spread out to show whether a hybrid obeys this, so it is asked of the function. In a cell of 54 atoms, with 0.12 eV added for the hole's periodic images, taking the electron out cost 0.01 eV more than the depth at a share of 3%, and 0.26 eV less than the depth at a share of 23%. A straight line through those gives the tuned share, 4.0%. An error of a tenth in the images' term would move that by 0.9 points.", "Band gap in the tuned hybrid, with spin–orbit coupling: 1.19 eV, indirect, from Γ to a point near k = (0.18, 0.18, 0). The least direct gap is 1.63 eV, at K. Without the coupling the band gap is 1.20 eV. Here k is in the reciprocal axes of the conventional cell."]}, "run_times": {"this_calculation": ["Our DFT code, r²SCAN DFPT permittivity and Born charges with their ground state (6 atoms, 300 k-points, 400-point k-mesh for the field's response in a reduced basis): 2.1 min on 16 vCPUs (Intel Xeon).", "pydefect, image-charge correction: 2 s on 4 vCPUs (AMD EPYC).", "Our DFT code, PBE-based global hybrid single point, 2 runs (6 atoms, 128 k-points): 9 to 18 s each on 16 vCPUs (AMD EPYC).", "Our DFT code, PBE-based global hybrid single point with band energies (6 atoms, 128 k-points, bands at 3 k-points): 19 s on 16 vCPUs (AMD EPYC).", "Our DFT code, range-separated hybrid single point (6 atoms, 128 k-points): 18 s on 16 vCPUs (Intel Xeon).", "Our DFT code, r²SCAN+SOC single point with band energies (6 atoms, 128 k-points, with a search for the band edges over many further k-points): 79 s on 16 vCPUs (Intel Xeon).", "Our DFT code, PBE-based global hybrid+SOC single point with band energies (6 atoms, 128 k-points, bands at 2 k-points): 99 s on 16 vCPUs (AMD EPYC)."]}}